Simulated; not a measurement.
{"capacitor": "A film of polar (Pca2₁) Hf₀.₅Zr₀.₅O₂ (001), 8 cation planes thick, at the polar bulk's lattice, between Mo(001) electrodes", "model": "It's a periodic stack at 0 K, which starts as one domain with abrupt, coherent interfaces, though the search may move their outermost anions. One slab of the electrode joins the film's top to the next image's bottom, which shorts the capacitor. The cell's area is 52.8 Å², each plane has 4 of the film's cations, and the electrodes are strained onto it. The alloy is one ordered arrangement, with the same composition in every layer, so its gap can differ from a random alloy's. Unless a change is named, the film starts stoichiometric, with each face ending in half of a plane of O, one for each outermost cation. Polarisation is counted from the cubic fluorite's, with every O kept between its two planes of cations.", "method": "Plane-wave PAW DFT in VASP 6.6.1 at 520 eV, with 4 irreducible k-points, Gaussian smearing of 0.15 eV and no spin. For each face the learned potential PET-MAD proposed structures, from a basin-hopping search of the registry and the outermost atoms' places, at one orientation of the electrode. Where it found several low ones, they were ranked by three DFT steps each, in a film of 6 cation planes whose middle was held as in the bulk. The whole stack's atoms and its third cell vector were then relaxed in r²SCAN+rVV10, with PET-MAD proposing the steps. Every other method is a single point on that structure. A barrier is the distance from the Fermi level to the film's band edge, extrapolated to its outermost cations along the straight line of the electrostatic potential at its middle's atoms, whose slope is the field. In a polar (001) fluorite that line is fitted with a tail from each face, which falls to 31% a plane, so its field is the one that the middle would have without the faces' distortions. r²SCAN+rVV10's edges are those of a crystal that repeats the film's middle, on a Γ-centred mesh and without spin–orbit coupling. Each other method's edges are those, moved by its difference from r²SCAN+rVV10 in the bulk. r²SCAN+rVV10, PBEsol, LDA and RPBE, whose gaps are too small, are each self-consistent in the whole stack, as is TASK, whose gap is wider. The values with HSE06's edges keep r²SCAN+rVV10's potential and Fermi level in the stack. The polarisation is the Berry phase of the crystal that repeats the middle, and the displacement field adds the electrons' response to the film's field, by PBEsol's optical permittivity. A layer's offset is null where it lacks a fifth or more of the bulk's anions. A contact is a pair within 1.2 times the sum of its covalent radii, and isn't a bond where anions lie between two metals.", "known_errors": "These ideal interfaces miss our marks against measured ones, which are rough, oxidised and full of defects. Our 52 barriers with HSE06's edges are a mean of 0.6 eV (28%) off, counting three that we couldn't calculate as wholly wrong, and their changes between electrodes 0.47 eV (94%), with 71% of signs right. In GaN the Fermi level always came out too near the valence band, by up to 1.2 eV. In our own tests, HSE06 in the whole stack differed from its edges alone by a mean of 0.15 eV, and by up to 0.7 (25%). An electrode twice as thick moved two stacks' barriers by up to 0.07 eV (3%), and Quantum ESPRESSO matched VASP's PBEsol barriers to a mean of 0.01 eV (under 1%). The barriers' changes on switching also miss our mark. Eight are a mean of 0.7 eV (130%) from measured ones, which is worse than guessing no change. SrRuO₃'s screening length on BaTiO₃ is 2.1 and 3.4 times two measured ones. An electrode twice as thick moved two stacks' changes by 0.05 eV (14 and 10%). Faces of nearly the same energy can have very different barriers, and the search can miss a lower one. Between HfO₂, Hf₀.₅Zr₀.₅O₂ and ZrO₂ on one electrode, beyond the usual shift between those films, 30% of the barriers differed by over 0.25 eV (14% of their mean), and the worst by 2.5 eV, which can reverse the change on switching. So such a difference may come from the face that was found, and not from the film or electrode.", "numerical_checks": "The relaxation took 7 DFT points, and left a largest force of 0.015 eV/Å. With the faces' tails fitted, r²SCAN+rVV10's voltage across the film, as the top's barrier less the bottom's, is 0.42 V, where a plain line gives 0.27. A single point with spin ended with no moment over 0.05 µB. A finer k-mesh moves PBEsol's barriers by up to 0.004 eV (0.1% of its gap), and the voltage across the film from 0.405 to 0.413 V (by 2%).", "doubts": ["The electrode is strained by up to 5.6%."], "the_film's_bulk": {"lattice": "stress-free", "atoms_in_its_cell": 12, "that_cell's_r²SCAN+rVV10_edges_A": [5.245, 5.035, 5.057], "angles_deg": [90.0, 90.0, 90.0], "gaps_eV": {"r²SCAN+rVV10": 4.59, "PBEsol": 4.03, "LDA": 3.97, "RPBE": 4.14, "TASK": 5.33, "HSE06": 5.75}, "the_polar_phase's_r²SCAN+rVV10_polarisation_across_the_film_uC_per_cm2": 54.7, "its_PBEsol_optical_permittivity": 5.22}, "the_electrodes": {"crystal": "bcc Mo", "face": "Mo(001)", "r²SCAN+rVV10_bulk_a_b_c_A": [3.14, 3.14, 3.14], "principal_strains_to_fit_the_film_percent": [5.6, 1.4], "atomic_planes": 6, "atoms_in_its_first_plane": {"Mo": 5}}, "on_switching": {"about": "The downward state is the upward one inverted. Each polarity has its own lowest interfaces, so these include any change in their bonding or registry, which a real electrode may not follow. The effective screening length is ε₀ times the barrier's change over the displacement field's, and is negative where that bonding outweighs the imperfect screening.", "either_electrode": {"electron_barrier_with_the_polarisation_pointing_away_less_towards_it_eV": {"r²SCAN+rVV10": -0.42, "PBEsol": -0.41, "LDA": -0.4, "RPBE": -0.41, "TASK": -0.48, "the_methods_agree_in_sign": "yes", "PBEsol_on_a_finer_k-mesh": -0.41}, "r²SCAN+rVV10_effective_screening_length_A": -0.031}}, "polarised_upwards": {"outcome": "It stays polar, with 108% of the bulk's polarisation across its middle.", "between_the_outermost_cation_planes_A": 17.57, "barriers_at_the_bottom_and_top_eV": {"HSE06's edges on r²SCAN+rVV10's line-up": {"for_electrons": [1.85, 2.28], "for_holes": [3.91, 3.48]}, "r²SCAN+rVV10": {"for_electrons": [1.43, 1.86], "for_holes": [3.17, 2.75]}, "PBEsol": {"for_electrons": [1.2, 1.61], "for_holes": [2.83, 2.43]}, "LDA": {"for_electrons": [1.15, 1.55], "for_holes": [2.83, 2.43]}, "RPBE": {"for_electrons": [1.26, 1.67], "for_holes": [2.89, 2.48]}, "TASK": {"for_electrons": [1.72, 2.2], "for_holes": [3.62, 3.14]}, "PBEsol_on_a_finer_k-mesh": {"for_electrons": [1.2, 1.61], "for_holes": [2.84, 2.43]}}, "upward_field_in_the_film_MV_per_cm": {"r²SCAN+rVV10": 2.4, "PBEsol": 2.3, "LDA": 2.3, "RPBE": 2.3, "TASK": 2.7}, "r²SCAN+rVV10_in_the_middle": {"upward_polarisation_of_its_structure_at_no_field_uC_per_cm2": 59.1, "upward_displacement_field_uC_per_cm2": 60.2, "strain_across_the_film_percent": -0.2}, "r²SCAN+rVV10_cation_planes_from_the_bottom": {"height_A": [0.0, 2.5, 5.04, 7.56, 10.09, 12.61, 15.13, 17.57], "cations'_offset_above_their_layer's_anions_A": [null, 0.31, 0.31, 0.31, 0.31, 0.32, 0.33, null], "that_offset_in_the_bulk_A": [0.29, 0.29, 0.29, 0.29, 0.29, 0.29, 0.29, 0.29], "states_at_the_Fermi_level_per_eV_and_cation": [0.11, 0.006, 0.00039, 3.4e-05, 6e-05, 0.00074, 0.011, 0.2], "cations'_mean_Bader_charge_e": [2.5, 2.67, 2.67, 2.67, 2.67, 2.67, 2.67, 2.27]}, "r²SCAN+rVV10_interfaces": {"bottom": {"outermost_cations_to_the_electrode's_first_plane_A": 2.83, "that_plane's_buckling_A": 0.11, "outermost_non-metals'_heights_beyond_those_cations_A": {"O": [1.26, 1.28, 1.29, 1.31]}, "contacts_from_the_film_to_the_electrode": [{"pair": "O–Mo", "per_nm2": 15.1, "shortest_and_mean_A": [2.1, 2.18]}, {"pair": "Hf–Mo", "per_nm2": 9.5, "shortest_and_mean_A": [2.91, 3.54]}, {"pair": "Zr–Mo", "per_nm2": 7.6, "shortest_and_mean_A": [3.04, 3.28]}], "Bader_charge_of_the_electrode's_nearer_half_e_per_nm2": 3.04, "outermost_non-metals'_mean_Bader_charges_e": {"O": -1.25}, "search": "PET-MAD relaxed 192 structures, and DFT tried 4. In J/m² over the chosen one they had 0.04, 0.00, 0.10, 0.06 in r²SCAN+rVV10, roughly, and -0.00, 0.00, 0.01, 0.08 on PET-MAD."}, "top": {"outermost_cations_to_the_electrode's_first_plane_A": 2.37, "that_plane's_buckling_A": 0.24, "outermost_non-metals'_heights_beyond_those_cations_A": {"O": [0.28, 0.4, 0.42, 0.65]}, "contacts_from_the_film_to_the_electrode": [{"pair": "O–Mo", "per_nm2": 9.5, "shortest_and_mean_A": [2.07, 2.2]}, {"pair": "Zr–Mo", "per_nm2": 17.0, "shortest_and_mean_A": [2.77, 3.37]}, {"pair": "Hf–Mo", "per_nm2": 15.1, "shortest_and_mean_A": [2.88, 3.34]}], "Bader_charge_of_the_electrode's_nearer_half_e_per_nm2": 0.16, "outermost_non-metals'_mean_Bader_charges_e": {"O": -1.29}, "search": "PET-MAD relaxed 192 structures, and DFT tried 4. In J/m² over the chosen one they had 0.01, 0.00, 0.05, 0.15 in r²SCAN+rVV10, roughly, and -0.00, 0.00, 0.02, 0.05 on PET-MAD."}}, "r²SCAN+rVV10_structure": {"formula": "O64Zr16Hf16Mo30", "cell_A": [[5.247, 5.035, 0.0], [-5.244, 5.035, 0.0], [1.384, -2.277, 30.246]], "only_these_atoms_are_printed": "those from 0.7 Å inside the outermost cations' planes to 3.7 Å outside", "atoms_x_y_z_A": "Mo 1.63 5.64 -2.87; Mo -1.59 7.10 -2.86; Mo -2.59 3.75 -2.85; Mo -0.23 9.63 -2.83; Mo 0.48 2.83 -2.76; O 1.28 4.24 -1.31; O -3.95 4.18 -1.29; O -1.24 8.52 -1.28; O -1.24 3.46 -1.26; Zr 2.46 7.66 -0.04; Zr 2.50 2.69 -0.04; Hf -0.17 4.88 0.02; Hf -0.11 9.93 0.06; O -1.90 5.95 0.58; O 3.36 5.93 0.60; O 0.73 1.63 0.63; O 0.71 6.63 0.63; Hf -0.06 2.37 17.37; Zr 2.86 4.74 17.59; Zr -2.61 5.22 17.62; Hf 0.42 7.62 17.69; O -0.39 0.42 17.85; O -0.75 6.02 17.96; O 1.89 2.09 17.99; O 2.23 6.69 18.22; Mo -0.19 9.68 19.83; Mo -2.33 3.36 19.89; Mo 1.21 2.52 19.95; Mo -1.12 6.46 19.96; Mo 1.95 5.61 20.07"}}, "run_times": ["r²SCAN+rVV10 relaxation of the film's bulk crystal in VASP (12 atoms): 974 s on 32 vCPUs (AMD EPYC).", "r²SCAN+rVV10, PBEsol, LDA, RPBE, TASK band edges of the film's bulk crystal in VASP (12 atoms): 110 s on 32 vCPUs (AMD EPYC).", "HSE06 band edges of the film's bulk crystal in VASP (12 atoms): 2,856 s on 32 vCPUs (AMD EPYC).", "r²SCAN+rVV10 Berry phases and PBEsol optical permittivity of the film's bulk crystal in VASP (12 atoms): 1,084 s on 32 vCPUs (AMD EPYC).", "r²SCAN+rVV10 relaxation of an electrode's bulk crystal in VASP (2 atoms): 164 s on 16 vCPUs (AMD EPYC).", "search for an interface's structure with the learned potential PET-MAD, 2 runs (78 atoms): 336 to 382 s each on 32 vCPUs (AMD EPYC, Intel Xeon).", "first relaxation of a capacitor with the learned potential PET-MAD, 8 runs (102 to 126 atoms): 14 to 19 s each on 8 vCPUs (AMD EPYC, Intel Xeon).", "r²SCAN+rVV10 relaxation of a capacitor in VASP, with steps from PET-MAD, 8 runs (102 to 126 atoms): 1,589 to 4,563 s each on 32 vCPUs (AMD EPYC, Intel Xeon).", "r²SCAN+rVV10 single point of a capacitor in VASP, with Bader charges by critic2 (126 atoms): 1,490 s on 32 vCPUs (Intel Xeon).", "PBEsol, LDA, RPBE single points of a capacitor in VASP (126 atoms): 825 s on 32 vCPUs (Intel Xeon).", "PBEsol single point of a capacitor in VASP (126 atoms): 996 s on 32 vCPUs (AMD EPYC).", "r²SCAN+rVV10 single point of a capacitor with spin in VASP (126 atoms): 3,767 s on 32 vCPUs (AMD EPYC).", "TASK single point of a capacitor in VASP (126 atoms): 1,547 s on 32 vCPUs (AMD EPYC).", "r²SCAN+rVV10 band edges and Berry phase of a crystal that repeats the film's middle in VASP (12 atoms): 79 s on 32 vCPUs (Intel Xeon)."]}